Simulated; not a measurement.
{"material": "amorphous SiO₂/largely crystalline HfO₂ with an oxide layer of 75% Li and 25% Sc", "family": "dipole layers between amorphous silica and largely crystalline hafnia", "design": {"dopant": "Li", "codopant": "Sc", "share": 25}, "added_cations_1e14_per_cm2": {"Li": 5.44, "Sc": 1.81}, "method": "Learned potentials made this structure. NEP89 quenched the two films, and PET-MAD relaxed them, and then, with every mass set to 25 u, melted the middle of the stack at 5000 K, held it at 3200 K for 4.5 ps, cooled it to 1400 K in 9 ps and then to 100 K, and relaxed it. r²SCAN at 500 eV (PAW, Γ point, dipole correction) then relaxed it for up to 12 steps, towards 0.12 eV/Å. Atoms tagged 0 stayed where the potentials put them, and those tagged 2 moved as one body. The undoped stacks' and crystalline oxides' values were calculated beforehand in the DFT code, with the same PAW files. A threshold shift is the vacuum step of a blank, which is the same stack with a layer of HfO₂, less this stack's.", "check_against_measurements": "This method missed its check: for six elements, differences between mean shifts were 0.32 V off, where 0.25 was allowed and predicting no change gives 0.44. That supports a large change's direction, and not its size. The other quantities are unchecked. No measured shift was compared for Li. Measured with Sc alone, in other stacks: −0.05 V for a whole film of its oxide, with fixed charge taken out (Adachi et al., ECS Transactions 11(4), 157, 2007).", "limits": "There is no silicon channel, gate metal or fixed charge, and the layer was put at the interface by hand. The potentials have no explicit long-range electrostatics. PET-MAD's energies favour large dipoles more than r²SCAN's do, so it probably exaggerates differences between layers. The slab's free faces can set its gap. The melt's height is fixed by an assumed volume for each oxide, which the added thickness mostly repeats.", "note": "This is one small glass. Its step scatters from glass to glass by 0.6 to 1.2 V, depending on the layer, so only the mean of many is a prediction. A state's shares are as the DFT code divides it among the atoms, and another division would give other shares.", "zero_of_the_shifts": "The blank only adds HfO₂ to HfO₂, which should shift nothing, yet its vacuum step lies 0.26 ± 0.05 V from that of the stack with no layer, for an unknown cause. So the zero of these shifts is unsure by about that much, and those from the blank were mostly more negative than the measured ones.", "threshold_shift_of_all_cells_V": {"mean": -0.676, "standard_error": 0.066, "cells": 127, "mean_from_the_stack_with_no_layer": -0.414}, "r2SCAN": {"vacuum_step_hafnia_less_silica_eV": -1.688, "slab_gap_eV": 3.918, "highest_filled_state_shares": {"O": 0.93, "Si": 0.04, "Hf": 0.0, "Li": 0.02, "Sc": 0.0}, "lowest_empty_state_shares": {"O": 0.4, "Si": 0.0, "Hf": 0.6, "Li": 0.0, "Sc": 0.0}, "threshold_shift_V": 0.144, "largest_force_left_eV_per_angstrom": 0.068, "dopants": {"Li": {"effective_coordination_number": 3.11, "oxygen_bond_angstrom": 1.994, "share_of_its_oxygens_on_Si": 0.59, "share_of_its_oxygens_on_Hf": 0.53}, "Sc": {"effective_coordination_number": 4.87, "oxygen_bond_angstrom": 2.079, "share_of_its_oxygens_on_Si": 0.7, "share_of_its_oxygens_on_Hf": 0.5}}, "Si_O_Si_bridges": 43, "oxygens_on_one_Si": 11, "O_O_bonds": 0}, "structure_from_the_learned_potentials": {"cell_angstrom": [10.5, 10.5, 28.0], "elements": "O Si Si Si O O O Si O O O O O O O Si O O Si Si O O Si O O Si O O Si O Si O Si O Si O O O Si O O O O O Si Si O O O Si O O O O Si O O Si O O O O O Si O Si O Si Si Si O O O O O Hf O Hf O O Hf Hf Hf Hf Hf O O O Hf O O O O Hf O Hf O O O O O O O O O O O O O Hf O Hf Hf O Hf Hf O O O O Hf Hf O O O Hf O O Hf O Hf Hf Hf O O O Hf O O O O Hf O O O Li Li O O Li Li Li O Sc Sc Li O O", "tags": "11101010011010101100010010001110100001111110111101101010100001010011101011112111111121212122222122121222122212212221111121112221112222112212212111111111111111", "positions_angstrom": [[10.331, 8.353, 13.288], [6.106, 9.407, 10.48], [0.502, 9.18, 12.05], [6.634, 8.382, 7.586], [6.329, 0.378, 15.89], [3.826, 2.789, 8.901], [6.744, 8.342, 11.547], [9.465, 2.589, 8.354], [0.504, 2.255, 7.89], [10.368, 5.802, 14.034], [10.298, 8.731, 10.667], [0.215, 10.23, 7.848], [2.141, 9.09, 11.911], [9.564, 5.928, 6.167], [6.473, 0.431, 10.8], [0.152, 10.073, 6.212], [0.321, 2.665, 12.189], [6.887, 3.028, 11.04], [8.408, 1.641, 5.917], [4.251, 2.934, 7.362], [5.741, 6.997, 7.588], [4.121, 7.831, 12.989], [5.97, 5.375, 7.509], [7.142, 5.053, 6.445], [6.543, 5.655, 11.453], [5.689, 0.572, 6.179], [8.088, 7.968, 7.043], [10.138, 7.206, 8.477], [10.237, 1.567, 11.157], [2.346, 5.453, 12.705], [6.164, 4.387, 10.513], [8.391, 1.663, 7.552], [3.407, 3.322, 10.379], [6.766, 9.087, 9.028], [2.854, 0.858, 6.225], [1.548, 0.157, 5.553], [4.211, 0.313, 5.509], [1.013, 0.912, 10.087], [10.06, 7.242, 10.053], [0.572, 3.38, 14.717], [4.613, 4.299, 10.831], [8.172, 6.799, 12.971], [2.176, 4.407, 10.243], [4.683, 4.481, 7.062], [9.441, 7.108, 13.911], [3.517, 8.227, 11.55], [3.058, 6.959, 10.657], [9.401, 2.3, 9.917], [3.076, 2.492, 6.3], [0.499, 4.872, 15.212], [0.542, 6.275, 10.868], [6.43, 4.784, 8.945], [8.534, 6.801, 10.314], [9.149, 4.119, 7.958], [7.512, 6.914, 11.518], [2.651, 0.53, 7.835], [8.729, 1.264, 11.98], [9.586, 7.378, 6.944], [9.504, 0.503, 5.519], [8.792, 3.213, 5.518], [6.974, 1.133, 5.328], [3.116, 2.261, 11.5], [6.045, 9.573, 6.674], [7.159, 1.571, 11.73], [5.433, 1.809, 7.216], [8.686, 4.574, 6.464], [6.51, 1.38, 13.207], [6.71, 1.564, 14.809], [2.06, 5.744, 11.141], [1.196, 0.878, 8.469], [10.373, 2.616, 17.12], [10.424, 8.464, 6.046], [8.666, 2.748, 19.007], [1.796, 7.972, 15.276], [1.53, 2.745, 19.058], [8.53, 6.742, 17.21], [10.305, 1.341, 20.856], [3.218, 3.886, 18.583], [5.122, 7.957, 19.029], [4.789, 6.288, 15.212], [4.954, 1.531, 17.046], [10.367, 4.07, 18.533], [10.293, 9.386, 18.564], [6.77, 9.279, 18.61], [6.805, 5.12, 22.245], [10.329, 7.911, 17.209], [5.056, 9.072, 22.609], [6.909, 5.404, 16.856], [5.056, 7.704, 21.139], [8.803, 7.516, 15.302], [3.3, 3.87, 20.659], [6.805, 6.588, 20.85], [10.308, 3.869, 20.662], [10.304, 5.119, 22.248], [3.303, 1.34, 20.854], [8.676, 1.523, 17.241], [5.052, 3.823, 22.61], [1.557, 9.069, 22.611], [6.818, 8.007, 17.031], [10.304, 6.588, 20.854], [5.166, 10.496, 18.487], [1.557, 3.822, 22.622], [1.554, 1.012, 22.671], [8.555, 1.015, 22.67], [4.957, 2.693, 18.967], [8.551, 6.267, 22.668], [6.812, 3.868, 20.662], [5.056, 1.013, 22.663], [0.294, 0.248, 12.314], [5.055, 2.454, 21.138], [6.812, 9.117, 20.656], [1.532, 1.274, 16.894], [1.554, 7.704, 21.136], [1.554, 6.265, 22.669], [8.555, 7.706, 21.137], [1.569, 6.919, 17.102], [4.859, 5.153, 18.316], [10.16, 0.068, 16.878], [3.346, 0.093, 16.741], [1.592, 8.018, 18.982], [10.305, 10.366, 22.242], [3.347, 9.344, 18.495], [6.862, 2.494, 17.366], [4.489, 9.189, 10.651], [3.306, 6.589, 20.854], [6.807, 10.369, 22.241], [10.307, 9.118, 20.655], [8.372, 0.014, 18.586], [6.845, 4.083, 18.524], [8.527, 7.96, 18.978], [1.554, 2.456, 21.145], [8.557, 2.458, 21.143], [3.304, 10.365, 22.241], [8.56, 3.823, 22.62], [1.662, 5.245, 18.375], [8.641, 5.24, 18.673], [3.304, 5.118, 22.246], [6.808, 1.34, 20.851], [1.576, 10.488, 18.545], [5.056, 6.266, 22.672], [8.558, 9.072, 22.612], [5.234, 6.735, 17.139], [3.304, 9.117, 20.654], [3.436, 7.737, 17.216], [8.351, 1.804, 15.097], [5.723, 7.379, 13.839], [5.676, 4.496, 15.258], [3.177, 2.67, 16.959], [5.547, 2.642, 15.245], [2.579, 9.743, 15.109], [0.058, 9.057, 15.5], [1.969, 3.388, 12.654], [1.255, 0.725, 14.996], [2.961, 6.637, 14.26], [10.304, 1.74, 13.933], [2.429, 0.63, 11.388], [10.167, 5.303, 16.605], [1.997, 5.394, 15.646]]}, "structure_after_r2SCAN": {"cell_angstrom": [10.5, 10.5, 28.0], "elements": "O Si Si Si O O O Si O O O O O O O Si O O Si Si O O Si O O Si O O Si O Si O Si O Si O O O Si O O O O O Si Si O O O Si O O O O Si O O Si O O O O O Si O Si O Si Si Si O O O O O Hf O Hf O O Hf Hf Hf Hf Hf O O O Hf O O O O Hf O Hf O O O O O O O O O O O O O Hf O Hf Hf O Hf Hf O O O O Hf Hf O O O Hf O O Hf O Hf Hf Hf O O O Hf O O O O Hf O O O Li Li O O Li Li Li O Sc Sc Li O O", "tags": "11101010011010101100010010001110100001111110111101101010100001010011101011112111111121212122222122121222122212212221111121112221112222112212212111111111111111", "positions_angstrom": [[10.451, 8.427, 13.197], [6.16, 9.46, 10.474], [0.567, 9.288, 11.965], [6.634, 8.382, 7.586], [6.533, 0.606, 15.902], [3.826, 2.789, 8.901], [6.74, 8.369, 11.558], [9.465, 2.589, 8.354], [0.504, 2.255, 7.89], [10.451, 5.909, 13.987], [10.314, 8.852, 10.601], [0.215, 10.23, 7.848], [2.191, 9.198, 11.781], [9.564, 5.928, 6.167], [6.586, 0.46, 10.824], [0.152, 10.073, 6.212], [0.384, 2.774, 12.145], [6.938, 3.07, 11.039], [8.408, 1.641, 5.917], [4.251, 2.934, 7.362], [5.741, 6.997, 7.588], [4.186, 8.01, 12.903], [5.97, 5.375, 7.509], [7.142, 5.053, 6.445], [6.619, 5.674, 11.47], [5.689, 0.572, 6.179], [8.088, 7.968, 7.043], [10.138, 7.206, 8.477], [10.289, 1.639, 11.151], [2.445, 5.599, 12.655], [6.21, 4.422, 10.518], [8.391, 1.663, 7.552], [3.432, 3.393, 10.362], [6.766, 9.087, 9.028], [2.854, 0.858, 6.225], [1.548, 0.157, 5.553], [4.211, 0.313, 5.509], [1.042, 0.958, 10.083], [10.097, 7.335, 10.047], [0.782, 3.542, 14.67], [4.658, 4.347, 10.817], [8.214, 6.913, 13.015], [2.236, 4.517, 10.201], [4.683, 4.481, 7.062], [9.551, 7.232, 13.869], [3.569, 8.349, 11.459], [3.156, 7.056, 10.581], [9.412, 2.317, 9.916], [3.076, 2.492, 6.3], [0.658, 5.04, 15.169], [0.63, 6.42, 10.858], [6.43, 4.784, 8.945], [8.592, 6.877, 10.366], [9.149, 4.119, 7.958], [7.552, 6.958, 11.553], [2.651, 0.53, 7.835], [8.807, 1.35, 12.007], [9.586, 7.378, 6.944], [9.504, 0.503, 5.519], [8.792, 3.213, 5.518], [6.974, 1.133, 5.328], [3.132, 2.373, 11.518], [6.045, 9.573, 6.674], [7.241, 1.631, 11.735], [5.433, 1.809, 7.216], [8.686, 4.574, 6.464], [6.607, 1.47, 13.224], [6.897, 1.763, 14.792], [2.144, 5.861, 11.09], [1.196, 0.878, 8.469], [10.621, 2.84, 17.092], [10.424, 8.464, 6.046], [8.904, 3.027, 18.954], [2.015, 8.171, 15.194], [1.763, 3.05, 19.034], [8.751, 6.995, 17.178], [10.543, 1.654, 20.803], [3.433, 4.158, 18.526], [5.358, 8.238, 18.975], [4.995, 6.555, 15.153], [5.168, 1.808, 17.019], [10.594, 4.329, 18.475], [10.521, 9.643, 18.496], [6.99, 9.559, 18.55], [7.043, 5.433, 22.192], [10.562, 8.136, 17.167], [5.294, 9.385, 22.556], [7.133, 5.655, 16.8], [5.294, 8.017, 21.086], [9.018, 7.736, 15.271], [3.538, 4.182, 20.606], [7.042, 6.9, 20.797], [10.546, 4.182, 20.609], [10.542, 5.431, 22.194], [3.54, 1.653, 20.8], [8.909, 1.779, 17.203], [5.29, 4.135, 22.556], [1.795, 9.381, 22.558], [7.047, 8.261, 16.99], [10.542, 6.901, 20.801], [5.382, 10.774, 18.45], [1.794, 4.134, 22.568], [1.792, 1.324, 22.618], [8.792, 1.328, 22.617], [5.184, 2.974, 18.911], [8.789, 6.579, 22.615], [7.05, 4.18, 20.608], [5.294, 1.326, 22.61], [0.371, 0.341, 12.307], [5.293, 2.766, 21.085], [7.05, 9.43, 20.603], [1.763, 1.499, 16.772], [1.792, 8.016, 21.083], [1.791, 6.578, 22.616], [8.793, 8.018, 21.084], [1.812, 7.185, 17.025], [5.077, 5.424, 18.251], [10.367, 0.303, 16.798], [3.578, 0.343, 16.666], [1.828, 8.303, 18.925], [10.542, 10.678, 22.189], [3.572, 9.621, 18.433], [7.101, 2.757, 17.333], [4.538, 9.319, 10.582], [3.544, 6.902, 20.801], [7.045, 10.681, 22.188], [10.545, 9.43, 20.602], [8.6, 0.288, 18.542], [7.074, 4.358, 18.468], [8.761, 8.249, 18.93], [1.792, 2.769, 21.092], [8.794, 2.77, 21.09], [3.542, 10.678, 22.188], [8.798, 4.136, 22.567], [1.888, 5.512, 18.284], [8.861, 5.518, 18.65], [3.541, 5.43, 22.192], [7.046, 1.652, 20.798], [1.795, 10.764, 18.456], [5.294, 6.578, 22.618], [8.796, 9.384, 22.559], [5.46, 7.003, 17.073], [3.542, 9.43, 20.601], [3.665, 8.012, 17.165], [8.539, 2.012, 15.048], [5.826, 7.726, 13.757], [6.009, 4.784, 15.199], [3.385, 2.922, 16.915], [5.787, 2.894, 15.217], [2.808, 9.958, 15.008], [0.248, 9.235, 15.407], [2.019, 3.537, 12.675], [1.465, 0.897, 14.906], [3.144, 6.781, 14.188], [10.451, 1.898, 13.903], [2.468, 0.739, 11.38], [10.327, 5.473, 16.555], [2.147, 5.606, 15.582]]}, "run_times": ["melt and quench of 2 cells with the learned potential PET-MAD, 64 runs (158 atoms): 2,094 to 6,253 s each on 4 vCPUs (AMD EPYC, Intel Xeon).", "r²SCAN relaxation, 127 runs (158 atoms): 86 to 1,004 s each on 16 vCPUs (AMD EPYC, Intel Xeon).", "HSE06 single point, 4 runs (158 atoms): 359 to 595 s each on 16 vCPUs (AMD EPYC, Intel Xeon)."]}